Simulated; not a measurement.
{"formula": "SrCaIr2", "space_group": "Amm2", "property": "orbital make-up of the electronic states", "method": {"name": "r²SCAN, with Löwdin's projections of the states", "program": "our DFT code", "known_error": "In our tests on 61 crystals, our DFT code and VASP agreed within 0.05 eV on a centre and 1 point on a share nine times in ten, but another choice of orbitals often changes a share by 10 to 60% of itself, and typically moves a centre by 0.1 eV, or by 0.3 for an early metal's d and 0.7 for a metal's p."}, "notes": ["Our DFT code projects the states on free atoms' orbitals, made orthogonal by Löwdin's method, and our own script averages over energy, so counts and shares are approximate.", "A shell's centre is the mean energy of the middle 80% of its filled states, over all its element's atoms, and its marks are the means around their 10% and 90% points. Its count includes its share of the bonds, so a formally empty shell has one too.", "Energies are from the Fermi level, and states are counted down to −12 eV. A shell may have gaps between its marks, so its centre is a mean and needn't be a level. Weight in a distant band can pull a mark far out, and the centre too.", "Densities of states are of both spins, and are converged to about 5%, except beside narrow peaks and in dips. Those at the Fermi level are averaged over about 0.1 eV, so beside a steep edge they take in its tail.", "The rest of the states lies in shells that aren't named, such as most elements' outer s, or in no orbital, as between the atoms. Most metals' empty p shells aren't projected on, so their neighbours' counts and shares take in part of that weight.", "The empty d shells of Sr and Ca are projected on for the shares, and not for the counts.", "The d shells of Sr and Ca are wide enough to take in part of the neighbours' states, so their weight at the Fermi level can be too high.", "These states are calculated without spin–orbit coupling, which would split Ir 5d."], "structure": {"cell": {"a": 4.501, "b": 4.659, "c": 10.048}, "sites": [["Sr", "2a", 0, 0, 0], ["Ca", "2b", 0.5, 0, 0.2907], ["Ir", "2a", 0, 0, 0.6919], ["Ir", "2b", 0.5, 0, 0.6128]], "relaxed_in": "r²SCAN", "starting_structure": "a calculated one from the Alexandria database"}, "values": {"filled_shells": {"Ir 5d": {"electrons_per_atom": 8.3, "centre_eV": -2.59, "lower_mark_eV": -4.7, "upper_mark_eV": -1.0}}, "states_at_the_fermi_level_per_eV_per_atom": 0.44, "mean_states_per_eV_per_atom_in_ranges_from_the_fermi_level": {"−1.5 to 0 eV": 0.82, "−0.3 to 0 eV": 0.45, "0 to 0.3 eV": 0.45, "0 to 1.5 eV": 0.49}, "shares_at_the_fermi_level_percent": {"Ir 5d": 52, "Sr 4d": 13, "Ca 3d": 9, "the rest": 25}, "states_at_the_fermi_level_per_eV_per_atom_of_its_element": {"Sr 4d": 0.24, "Ca 3d": 0.16, "Ir 5d": 0.46}}, "ground_state": {"method": "r²SCAN", "program": "our DFT code", "energy_above_hull_meV_per_atom": 72, "magnetic_order": "none"}, "notes_on_the_results": {"notes": ["Within 1.5 eV of the Fermi level the density of states, per eV and atom and averaged over about 0.1 eV, is highest (1.59) at −1.45 eV. Within 1.5 eV of the Fermi level it is lowest (0.26) at +1.20 eV."]}, "run_times": {"this_property": ["Our DFT code, r²SCAN single point with density of states, 2 runs (4 atoms, 648 k-points, 3,840-point k-mesh for the density of states): 45 to 48 s each on 16 vCPUs (Intel Xeon).", "Of these, the runs added for the analysis of the shells (methods run: r²SCAN) used 12 vCPU-minutes.", "Of these, the runs added for the analysis of the Fermi level (methods run: r²SCAN) used 13 vCPU-minutes.", "A calculation may also rest on runs that weren't added for it."]}}